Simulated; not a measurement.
{"formula": "MnRh6Al5", "space_group": "Cmmm", "property": "magnetic moments under pressure", "method": {"name": "r²SCAN, from cells of slightly less and more volume with the shape and atoms relaxed, at 0 K", "program": "dft", "known_error": "In our tests of r²SCAN on three strongly magnetic metals, the net moment's fall with pressure was within 12% of the measured one in two of them, but three times too small in YFe₂, and in 29 crystals whose d ln m/d ln V was 1 or more, another meta-GGA found no magnetic order in half, and typically differed by a factor of two in the rest."}, "notes": ["The remaining notes are on the crystal's structure and ground state.", "r²SCAN can give a metal moments that are too large, or that the real one lacks, and can choose the wrong order."], "structure": {"cell": {"a": 4.224, "b": 12.67, "c": 5.981}, "sites": [["Mn", "2a", 0, 0, 0], ["Rh", "4l", 0, 0.5, 0.2559], ["Rh", "8n", 0, 0.169, 0.2519], ["Al", "2d", 0, 0, 0.5], ["Al", "4i", 0, 0.3356, 0], ["Al", "4j", 0, 0.3336, 0.5]], "relaxed_in": "r²SCAN", "starting_structure": "a calculated one from the Alexandria database"}, "values": {"log_moment_slope_with_log_volume": 0.25, "hydrostatic_bulk_modulus_GPa": 208}, "ground_state": {"method": "r²SCAN", "program": "dft", "energy_above_hull_meV_per_atom": 0, "magnetic_order": "ferromagnetic"}, "notes_on_the_results": {"notes": ["With 2% less and more volume (steps of 0.02 in ln V), and the shape and atoms relaxed, in the same magnetic order, the pressure changes by +4.35 and −3.97 GPa, which is a bulk modulus of 208 GPa. Each 1% of volume changes a by 0.33%, b by 0.33% and c by 0.34%.", "The integral of the spin density's size, which is 0.44 μB per atom, changes by −0.51% when squeezed and by +0.49% when stretched, so d ln m/d ln V is 0.25. The net moment changes by −0.021 and +0.019 μB per formula unit."]}, "run_times": {"this_property": ["r²SCAN relaxation in a fixed cell, 6 runs (12 atoms, 540 k-points, spin-polarised): from 26 s (1 step) to 83 s (3 steps) on 16 vCPUs (Intel Xeon), summing to 4.4 min."]}}